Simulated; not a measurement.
{"formula": "CsRuSe2", "space_group": "C2/c", "property": "effective masses", "method": {"name": "r²SCAN+rVV10 without spin–orbit coupling or phonons, as the bare bands' conductivity masses, averaged over each edge's carriers at 300 K", "program": "The DFT code and BoltzTraP2 26.3.1"}, "notes": ["A carrier's mass is the harmonic mean over directions.", "The distance to the next band is the least at one k-point, among the states within 0.1 eV of the edge.", "The moments are held in their order, which a real crystal may have lost at 300 K. Another order, even of nearly the same energy, can halve or double a heavy mass.", "Coordinates of k are in the reciprocal axes of the conventional cell.", "The remaining notes are on the crystal's structure and ground state.", "r²SCAN+rVV10 can choose the wrong magnetic order, or give one to a crystal that really has none."], "caution": "Some of these results are doubtful; see the notes after them.", "values": {"electron_mass_mₑ": 3.3, "electron_masses_by_direction_mₑ": {"along b": 2.6, "at 12° from a": 3.3, "at 12° from the normal to the ab plane": 4.2}, "electron_density_of_states_mass_mₑ": 5.4, "effective_density_of_conduction_states_at_300_K_per_cm3": 3.1e+20, "conduction_bottom_at": "near k = (0.27, 0.95, 0)", "distance_to_the_next_conduction_band_of_its_spin_eV": 0.41, "hole_mass_mₑ": 1.7, "hole_masses_by_direction_mₑ": {"at 6° from [101]": 1.2, "at 14° from [10−1]": 1.6, "along b": 2.9}, "hole_density_of_states_mass_mₑ": 2.7, "effective_density_of_valence_states_at_300_K_per_cm3": 1.1e+20, "valence_top_at": "near k = (0.24, 0, −0.55)", "distance_to_the_next_valence_band_of_its_spin_eV": 0.14}, "structure": {"cell": {"a": 7.798, "b": 12.143, "c": 5.62, "beta": 111.24}, "sites": [["Cs", "4e", 0, 0.1383, 0.25], ["Ru", "4e", 0, 0.4996, 0.25], ["Se", "8f", 0.189, 0.3886, 0.0942]], "relaxed_in": "r²SCAN+rVV10", "starting_structure": "a calculated one, made by putting other elements into a structure from the Materials Project or the Crystallography Open Database and relaxing it with the learned potential PET-OMat"}, "ground_state": {"method": "r²SCAN+rVV10", "program": "dft", "energy_above_hull_meV_per_atom": 96, "magnetic_order": "antiferromagnetic"}, "notes_on_the_results": {"notes": ["The gap of these bands, 0.27 eV, is well under HSE06's, 0.97, but HSE06 can overstate the gaps of such compounds, so either may be the nearer.", "The real crystal may be a metal, without these band edges.", "The remaining notes are on the crystal's structure and ground state.", "Calculated moments can open a gap as narrow as this crystal's in one that is really a metal, as r²SCAN's do in TaSe₂, though a real gap may also be wider.", "The ground state leaves out spin–orbit coupling, which is strong on Ru, and can change or remove the moments, and with them the order and any gap."], "on_the_method": {"known_error": "We have no test on magnets or on bands as narrow as its electrons', whose masses depend strongly on the functional, and whose real carriers often hop as small polarons."}}, "run_times": {"this_property": ["r²SCAN+rVV10 single point with band energies, 6 runs (8 atoms, 175 k-points, spin-polarised): from 20 s (bands at 269 k-points) to 75 s (bands at 294 k-points) on 16 vCPUs, summing to 4.1 min.", "BoltzTraP2, band interpolation and Boltzmann transport (8 atoms, 8 bands, 592 irreducible k-points): 8 s on 4 vCPUs (AMD EPYC).", "Together these used 66 vCPU-minutes."]}}